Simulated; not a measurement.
{"formula": "Mg4TeSe2S", "space_group": "P-4m2", "property": "Seebeck coefficient against doping and temperature", "of": {"carriers": "holes"}, "method": {"name": "Boltzmann equation at a constant relaxation time, on r²SCAN's bands with spin–orbit coupling and without rVV10", "program": "The DFT code and BoltzTraP2 26.3.1", "known_error": "In our only tests with gaps over 1 eV in r²SCAN, on three oxides and TiCoSb, whose gaps reach 2.2 eV, it fell short of all 14 measured coefficients, typically by a third. Our checks add no k-points between the lines that a note describes, so a value can occasionally be off by several times what they show, above all where many bands cross near an edge, as in a supercell."}, "notes": ["Each mass is that of one parabolic band with as many holes and the same conductivity or Seebeck coefficient.", "While one sign of carrier conducts, the coefficient depends on how the relaxation time changes with energy, and not on its length. The second set of values has scattering in proportion to the density of states, which in doped crystals missed measurements by more, nearly always falling short, and sometimes had the wrong sign.", "The highest power factor is sought among the dopings of 10¹⁷ to 10²¹ per cm³ that give the coefficient the carriers' own sign, and leave the Fermi level within 0.5 eV of the gap.", "Doping only moves the Fermi level in the static crystal's bands, which is crude at 10²¹ per cm³. Phonon drag and polarons are left out, and whether the crystal can be so doped or so heated isn't calculated.", "The remaining notes are on the crystal's structure and ground state.", "The gap in r²SCAN+rVV10 is typically 20 to 30% too narrow, by our tests."], "caution": "Some of these results are doubtful; see the notes after them.", "values": {"net_doping_per_cm3": [1e+18, 1e+19, 1e+20, 1e+21], "seebeck_coefficient_microvolt_per_K": {"300 K": [657, 459, 262, 82], "600 K": [716, 518, 320, 120], "900 K": [741, 543, 344, 141]}, "seebeck_coefficient_with_scattering_by_density_of_states_microvolt_per_K": {"300 K": [610, 413, 229, 93], "600 K": [718, 520, 325, 146], "900 K": [759, 560, 363, 166]}, "seebeck_coefficient_by_axis_microvolt_per_K": {"a": {"300 K": [657, 459, 262, 82], "600 K": [716, 518, 320, 120], "900 K": [741, 543, 344, 141]}, "c": {"300 K": [null, null, null, null], "600 K": [null, null, null, null], "900 K": [null, null, null, null]}}, "conductivity_over_relaxation_time_1e18_per_ohm_m_s": {"300 K": [0.034, 0.34, 3.4, 31], "600 K": [0.031, 0.31, 3.1, 29], "900 K": [0.029, 0.29, 2.9, 27]}, "conductivity_over_relaxation_time_by_axis_1e18_per_ohm_m_s": {"a": {"300 K": [0.051, 0.51, 5.0, 46], "600 K": [0.047, 0.47, 4.6, 43], "900 K": [0.044, 0.44, 4.3, 41]}, "c": {"300 K": [null, null, null, null], "600 K": [null, null, null, null], "900 K": [null, null, null, 0.052]}}, "fermi_level_below_the_valence_band_top_eV": {"300 K": [-0.13, -0.07, 0.0, 0.1], "600 K": [-0.31, -0.19, -0.07, 0.09], "900 K": [-0.51, -0.33, -0.15, 0.07]}, "conductivity_mass_in_electron_masses": {"300 K": [0.83, 0.83, 0.84, 0.92], "600 K": [0.9, 0.91, 0.91, 0.97], "900 K": [0.97, 0.97, 0.97, 1.0]}, "seebeck_mass_in_electron_masses": {"300 K": [3.6, 3.5, 3.5, 2.9], "600 K": [2.8, 2.8, 2.8, 2.3], "900 K": [2.3, 2.3, 2.2, 1.9]}, "highest_power_factor_over_relaxation_time_1e10_W_per_m_K2_s": {"300 K": 29, "600 K": 49, "900 K": 59}, "doping_at_that_power_factor_per_cm3": {"300 K": 3e+20, "600 K": 5e+20, "900 K": 6e+20}, "seebeck_coefficient_at_that_power_factor_microvolt_per_K": {"300 K": 164, "600 K": 180, "900 K": 186}, "gap_of_these_bands_eV": 2.56}, "structure": {"cell": {"a": 4.259, "c": 11.794}, "sites": [["Mg", "2g", 0, 0.5, 0.1467], ["Mg", "2g", 0, 0.5, 0.6077], ["Te", "1a", 0, 0, 0], ["Se", "2f", 0.5, 0.5, 0.2702], ["S", "1d", 0, 0, 0.5]], "relaxed_in": "r²SCAN+rVV10", "starting_structure": "a calculated one, made by putting other elements into a structure from the Materials Project or the Crystallography Open Database and relaxing it with the learned potential PET-OMat"}, "ground_state": {"method": "r²SCAN+rVV10", "program": "dft", "energy_above_hull_meV_per_atom": 48, "magnetic_order": "none"}, "notes_on_the_results": {"notes": ["The bands have a gap of 2.56 eV, against a gap of 2.61 eV without spin–orbit coupling.", "Within 0.3 eV of their top, the valence bands have maxima at Γ (one valley) and at X (2 valleys, 0.02 eV lower). Valleys with a barrier of under 15 meV between them count as one. Where two bands cross, the interpolation can make the crossing look like a valley.", "The sums count the calculated bands' states within 1.2 eV of the band edges, with BoltzTraP2's limit on the Fermi function's argument (fd._FD_XMAX) set to 60. For the second set, our script finds the mean squared velocity at each energy in bins of 0.005 meV, on up to eight randomly shifted k-meshes.", "BoltzTraP2 interpolated the bands from 801 k-points that symmetry leaves distinct, and misses further points near the edges by about 1 meV. The crystal's lattice planes lie up to 11.8 Å apart, so each k-point near a band edge was put on a line of 16 across the zone, at right angles to those planes. As a check, the sums were repeated with lines of half as many, and with a Fourier series that is smoother from one line to the next, each time with other random shifts. That changes the given tables of Seebeck coefficients and conductivities by 5% or less, with a coefficient's size taken as at least 86 μV/K and at most 500. Any that it changes by over 5%, or doesn't give, is null, as is an axis's coefficient wherever its conductivity is. So is any mass or power factor that rests on one, or itself changes by over 10%, or whose best doping isn't settled.", "The values without an axis are for grains of all orientations side by side. It can conduct under 5% as well along c as it does at best, so the coefficient there is of little use."]}, "run_times": {"this_property": ["r²SCAN single point, 2 runs (8 atoms): 8 s (50 k-points) and 14 s (196 k-points) on 4 vCPUs (AMD EPYC).", "r²SCAN single point with band energies, 2 runs (8 atoms, 50 k-points): 8 s (bands at 11 k-points) and 14 s (bands at 41 k-points) on 4 vCPUs (AMD EPYC).", "r²SCAN+SOC single point with band energies, 3 runs (8 atoms, 50 k-points): from 13 s (bands at 30 k-points) to 47 s (bands at 233 k-points) on 16 vCPUs (AMD EPYC), summing to 85 s.", "r²SCAN+SOC single point with band energies, 2 runs (8 atoms, 50 k-points, bands at 241 k-points): 99 s to 1.9 min each on 16 vCPUs (Intel Xeon).", "BoltzTraP2, band interpolation and Boltzmann transport, 3 runs (8 atoms, 12 bands): from 17 s (419 irreducible k-points) to 23 s (801 irreducible k-points) on 4 vCPUs (AMD EPYC), summing to 60 s.", "BoltzTraP2, band interpolation and search for valleys (8 atoms, 12 bands, 325 irreducible k-points): 2 s on 4 vCPUs (Intel Xeon).", "Together these used 86 vCPU-minutes."]}}